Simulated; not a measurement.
{"material": "amorphous SiO₂/largely crystalline HfO₂ with an oxide layer of 50% Na and 50% Zr", "family": "dipole layers between amorphous silica and largely crystalline hafnia", "design": {"dopant": "Zr", "codopant": "Na", "share": 50}, "added_cations_1e14_per_cm2": {"Na": 3.63, "Zr": 3.63}, "method": "Learned potentials made this structure. NEP89 quenched the two films, and PET-MAD relaxed them, and then, with every mass set to 25 u, melted the middle of the stack at 5000 K, held it at 3200 K for 4.5 ps, cooled it to 1400 K in 9 ps and then to 100 K, and relaxed it. r²SCAN at 500 eV (PAW, Γ point, dipole correction) then relaxed it for up to 12 steps, towards 0.12 eV/Å. Atoms tagged 0 stayed where the potentials put them, and those tagged 2 moved as one body. The undoped stacks' and crystalline oxides' values were calculated beforehand in the DFT code, with the same PAW files. A threshold shift is the vacuum step of a blank, which is the same stack with a layer of HfO₂, less this stack's.", "check_against_measurements": "This method missed its check: for six elements, differences between mean shifts were 0.32 V off, where 0.25 was allowed and predicting no change gives 0.44. That supports a large change's direction, and not its size. The other quantities are unchecked. No measured shift was compared for Na. No measured shift was compared for Zr.", "limits": "There is no silicon channel, gate metal or fixed charge, and the layer was put at the interface by hand. The potentials have no explicit long-range electrostatics. PET-MAD's energies favour large dipoles more than r²SCAN's do, so it probably exaggerates differences between layers. The slab's free faces can set its gap. The melt's height is fixed by an assumed volume for each oxide, which the added thickness mostly repeats.", "note": "This is one small glass. Its step scatters from glass to glass by 0.6 to 1.2 V, depending on the layer, so only the mean of many is a prediction. A state's shares are as the DFT code divides it among the atoms, and another division would give other shares.", "zero_of_the_shifts": "The blank only adds HfO₂ to HfO₂, which should shift nothing, yet its vacuum step lies 0.26 ± 0.05 V from that of the stack with no layer, for an unknown cause. So the zero of these shifts is unsure by about that much, and those from the blank were mostly more negative than the measured ones.", "threshold_shift_of_all_cells_V": {"mean": -0.966, "standard_error": 0.083, "cells": 127, "mean_from_the_stack_with_no_layer": -0.701}, "r2SCAN": {"vacuum_step_hafnia_less_silica_eV": 0.387, "slab_gap_eV": 3.385, "highest_filled_state_shares": {"O": 0.96, "Si": 0.0, "Hf": 0.03, "Zr": 0.01, "Na": 0.0}, "lowest_empty_state_shares": {"O": 0.58, "Si": 0.39, "Hf": 0.0, "Zr": 0.01, "Na": 0.02}, "threshold_shift_V": -1.775, "largest_force_left_eV_per_angstrom": 0.096, "dopants": {"Na": {"effective_coordination_number": 3.76, "oxygen_bond_angstrom": 2.345, "share_of_its_oxygens_on_Si": 0.43, "share_of_its_oxygens_on_Hf": 0.5}, "Zr": {"effective_coordination_number": 4.77, "oxygen_bond_angstrom": 2.048, "share_of_its_oxygens_on_Si": 0.19, "share_of_its_oxygens_on_Hf": 0.69}}, "Si_O_Si_bridges": 46, "oxygens_on_one_Si": 4, "O_O_bonds": 0}, "structure_from_the_learned_potentials": {"cell_angstrom": [10.5, 10.5, 29.0], "elements": "O O O Si O O Si Si O O O O O O Si O O Si Si O O O Si O O Si Si Si Si O O O Si Si O O O O O O O O O Si O Si O O O O O O Si Si Si O Si O Si O Si O O Si O Si Si O O O O O O O Hf O O O Hf O O O Hf O O O O Hf Hf Hf O Hf Hf Hf O Hf Hf O Hf O Hf Hf O O O Hf Hf O O O O O Hf O O O Hf O O O Hf Hf O Hf O Hf Hf O O O O O O O O O Hf O O O O O O O O Zr Na O O O Zr O O O O Na Na O Zr O Zr Na", "tags": "001010111011001110000110000011110101011110001100110011000111111100001100212122211211121222112121112111212212211112122212222121111112221122221212111111111111111111", "positions_angstrom": [[1.993, 1.491, 8.995], [4.124, 2.274, 7.598], [2.442, 8.371, 12.205], [9.264, 4.665, 6.074], [8.819, 10.376, 10.789], [5.684, 2.677, 5.567], [5.505, 10.489, 9.424], [3.636, 3.82, 11.331], [7.687, 8.522, 12.159], [8.797, 4.752, 7.628], [10.386, 9.23, 12.44], [0.85, 5.871, 10.001], [2.145, 7.383, 8.058], [10.11, 0.345, 8.75], [6.455, 5.053, 10.89], [8.676, 2.307, 12.348], [3.533, 3.621, 9.752], [0.971, 0.713, 7.988], [4.201, 2.12, 5.992], [4.209, 0.537, 5.63], [8.827, 8.846, 6.084], [3.369, 2.351, 12.018], [8.444, 0.359, 9.297], [0.707, 1.694, 6.705], [6.186, 9.282, 6.063], [2.077, 8.446, 6.826], [9.853, 7.606, 6.393], [4.667, 9.713, 6.451], [3.305, 0.817, 11.448], [4.301, 9.988, 18.04], [8.771, 3.111, 9.79], [6.655, 4.602, 9.337], [0.854, 7.152, 9.023], [8.96, 3.532, 11.366], [7.365, 2.613, 7.698], [5.158, 4.349, 11.608], [4.688, 10.034, 8.04], [1.818, 0.173, 11.288], [0.469, 6.219, 12.769], [0.832, 8.427, 10.088], [3.62, 8.791, 14.546], [10.065, 7.369, 8.02], [2.804, 2.816, 5.419], [7.881, 3.848, 8.615], [4.302, 0.788, 10.192], [8.643, 1.776, 13.901], [1.689, 9.894, 7.43], [1.978, 3.761, 7.696], [10.484, 3.993, 11.554], [6.362, 6.641, 10.844], [3.549, 8.567, 6.15], [7.71, 10.076, 8.087], [3.785, 8.87, 12.992], [0.95, 5.303, 11.545], [2.926, 2.761, 8.565], [8.186, 3.61, 5.401], [1.425, 3.113, 6.311], [5.842, 9.118, 10.254], [8.816, 9.687, 12.229], [8.474, 0.106, 13.55], [6.268, 8.122, 11.441], [7.338, 2.296, 14.672], [7.821, 4.657, 11.685], [1.218, 9.148, 11.465], [9.304, 6.249, 5.657], [7.235, 2.443, 6.075], [7.643, 9.903, 6.476], [7.726, 0.898, 5.785], [6.846, 0.955, 9.694], [2.492, 4.832, 11.815], [0.268, 4.088, 5.74], [0.856, 7.983, 5.842], [8.35, 4.73, 23.547], [9.567, 8.148, 19.94], [1.806, 2.977, 23.171], [1.621, 6.252, 17.689], [8.348, 1.23, 23.542], [0.334, 9.978, 21.785], [9.721, 8.227, 22.072], [1.539, 1.316, 19.775], [7.063, 8.2, 19.888], [0.332, 2.979, 21.784], [5.694, 8.426, 18.375], [9.808, 9.891, 17.916], [9.516, 4.673, 19.828], [3.057, 9.985, 21.588], [4.252, 8.276, 19.954], [1.807, 9.978, 23.173], [1.807, 6.476, 23.166], [7.057, 6.478, 23.174], [1.534, 2.699, 17.485], [2.945, 2.907, 19.466], [4.473, 8.23, 22.069], [2.947, 10.031, 19.489], [3.101, 8.23, 23.539], [8.385, 9.741, 19.455], [8.24, 6.528, 19.457], [7.004, 9.966, 18.092], [7.054, 2.977, 23.171], [0.208, 7.925, 15.618], [8.161, 3.153, 19.372], [0.282, 4.76, 18.048], [0.658, 1.229, 23.599], [6.8, 6.566, 18.014], [3.101, 4.727, 23.537], [9.72, 1.228, 22.072], [0.24, 1.196, 18.316], [5.91, 8.232, 23.599], [5.583, 2.977, 21.781], [1.956, 0.755, 15.298], [9.159, 1.231, 19.805], [10.062, 1.976, 14.638], [4.965, 2.947, 16.131], [3.059, 6.48, 21.583], [5.359, 4.999, 16.144], [5.585, 6.48, 21.785], [4.468, 1.227, 22.071], [0.66, 4.731, 23.597], [7.017, 4.788, 19.834], [8.308, 9.978, 21.588], [7.056, 9.978, 23.171], [9.719, 4.728, 22.072], [8.351, 8.228, 23.545], [5.623, 4.907, 18.356], [0.66, 8.225, 23.598], [2.803, 6.461, 19.444], [0.748, 8.207, 17.614], [4.096, 1.269, 19.994], [1.7, 4.598, 19.53], [3.313, 3.234, 15.075], [9.564, 2.96, 17.894], [8.307, 6.478, 21.589], [0.335, 6.477, 21.777], [5.909, 4.728, 23.596], [6.809, 3.261, 17.788], [9.622, 6.43, 17.908], [4.472, 4.728, 22.067], [5.907, 1.227, 23.598], [3.054, 2.974, 21.584], [3.1, 1.23, 23.547], [4.229, 4.733, 19.936], [8.305, 2.982, 21.587], [1.763, 8.229, 19.441], [5.587, 9.979, 21.778], [4.058, 10.446, 12.598], [1.472, 2.671, 15.46], [8.059, 4.156, 15.987], [0.369, 4.604, 15.776], [5.452, 8.342, 16.293], [2.816, 6.156, 14.654], [4.132, 6.894, 15.989], [2.649, 8.208, 16.707], [1.744, 10.284, 17.732], [4.892, 0.988, 15.67], [4.265, 6.54, 18.04], [0.16, 10.03, 14.714], [6.833, 10.324, 15.923], [4.163, 3.229, 17.868], [3.4, 10.094, 16.195], [5.104, 8.049, 12.557], [0.922, 6.297, 14.766], [5.481, 1.588, 13.406]]}, "structure_after_r2SCAN": {"cell_angstrom": [10.5, 10.5, 29.0], "elements": "O O O Si O O Si Si O O O O O O Si O O Si Si O O O Si O O Si Si Si Si O O O Si Si O O O O O O O O O Si O Si O O O O O O Si Si Si O Si O Si O Si O O Si O Si Si O O O O O O O Hf O O O Hf O O O Hf O O O O Hf Hf Hf O Hf Hf Hf O Hf Hf O Hf O Hf Hf O O O Hf Hf O O O O O Hf O O O Hf O O O Hf Hf O Hf O Hf Hf O O O O O O O O O Hf O O O O O O O O Zr Na O O O Zr O O O O Na Na O Zr O Zr Na", "tags": "001010111011001110000110000011110101011110001100110011000111111100001100212122211211121222112121112111212212211112122212222121111112221122221212111111111111111111", "positions_angstrom": [[1.993, 1.491, 8.995], [4.124, 2.274, 7.598], [2.5, 8.313, 12.153], [9.264, 4.665, 6.074], [8.845, 10.306, 10.769], [5.684, 2.677, 5.567], [5.521, 10.458, 9.441], [3.645, 3.783, 11.34], [7.743, 8.416, 12.102], [8.797, 4.752, 7.628], [10.431, 9.119, 12.415], [0.846, 5.887, 10.018], [2.145, 7.383, 8.058], [10.11, 0.345, 8.75], [6.464, 5.003, 10.906], [8.746, 2.223, 12.314], [3.55, 3.595, 9.751], [0.971, 0.713, 7.988], [4.201, 2.12, 5.992], [4.209, 0.537, 5.63], [8.827, 8.846, 6.084], [3.366, 2.315, 12.011], [8.456, 0.334, 9.313], [0.707, 1.694, 6.705], [6.186, 9.282, 6.063], [2.077, 8.446, 6.826], [9.853, 7.606, 6.393], [4.667, 9.713, 6.451], [3.316, 0.774, 11.476], [4.422, 9.744, 18.092], [8.782, 3.088, 9.764], [6.65, 4.57, 9.342], [0.854, 7.152, 9.023], [8.984, 3.471, 11.354], [7.365, 2.613, 7.698], [5.165, 4.309, 11.612], [4.688, 10.034, 8.04], [1.83, 0.139, 11.292], [0.492, 6.138, 12.815], [0.859, 8.441, 10.049], [3.632, 8.678, 14.557], [10.065, 7.369, 8.02], [2.804, 2.816, 5.419], [7.881, 3.848, 8.615], [4.314, 0.728, 10.213], [8.693, 1.638, 13.854], [1.689, 9.894, 7.43], [1.978, 3.761, 7.696], [10.503, 3.957, 11.51], [6.36, 6.588, 10.834], [3.549, 8.567, 6.15], [7.71, 10.076, 8.087], [3.805, 8.809, 13.013], [0.957, 5.274, 11.557], [2.926, 2.761, 8.565], [8.186, 3.61, 5.401], [1.425, 3.113, 6.311], [5.893, 9.072, 10.221], [8.871, 9.576, 12.196], [8.539, -0.014, 13.505], [6.298, 8.071, 11.423], [7.37, 2.102, 14.629], [7.831, 4.583, 11.679], [1.266, 9.103, 11.454], [9.304, 6.249, 5.657], [7.235, 2.443, 6.075], [7.643, 9.903, 6.476], [7.726, 0.898, 5.785], [6.862, 0.93, 9.711], [2.503, 4.806, 11.794], [0.268, 4.088, 5.74], [0.856, 7.983, 5.842], [8.493, 4.509, 23.626], [9.7, 7.944, 20.016], [1.949, 2.756, 23.25], [1.78, 6.007, 17.763], [8.491, 1.01, 23.622], [0.477, 9.757, 21.865], [9.864, 8.006, 22.151], [1.679, 1.108, 19.871], [7.193, 7.979, 19.955], [0.475, 2.758, 21.863], [5.823, 8.192, 18.436], [9.949, 9.673, 18.001], [9.646, 4.449, 19.893], [3.2, 9.764, 21.667], [4.403, 8.066, 20.032], [1.95, 9.757, 23.252], [1.95, 6.256, 23.246], [7.2, 6.257, 23.254], [1.642, 2.491, 17.554], [3.09, 2.679, 19.564], [4.616, 8.009, 22.148], [3.102, 9.801, 19.569], [3.244, 8.009, 23.618], [8.513, 9.526, 19.526], [8.373, 6.316, 19.533], [7.135, 9.732, 18.148], [7.196, 2.756, 23.251], [0.296, 7.726, 15.71], [8.286, 2.933, 19.455], [0.432, 4.542, 18.149], [0.801, 1.008, 23.678], [6.939, 6.35, 18.079], [3.244, 4.506, 23.617], [9.863, 1.007, 22.151], [0.39, 0.974, 18.413], [6.052, 8.011, 23.679], [5.726, 2.756, 21.86], [1.959, 0.547, 15.402], [9.299, 1.012, 19.882], [10.082, 1.88, 14.638], [5.057, 2.755, 16.21], [3.202, 6.259, 21.662], [5.371, 4.801, 16.22], [5.728, 6.259, 21.864], [4.611, 1.006, 22.151], [0.803, 4.51, 23.676], [7.15, 4.566, 19.896], [8.451, 9.757, 21.667], [7.199, 9.757, 23.251], [9.862, 4.508, 22.151], [8.494, 8.007, 23.624], [5.76, 4.697, 18.418], [0.803, 8.004, 23.677], [2.945, 6.22, 19.534], [0.848, 7.958, 17.723], [4.255, 1.049, 20.057], [1.836, 4.366, 19.624], [3.395, 3.007, 15.128], [9.685, 2.733, 17.975], [8.45, 6.257, 21.668], [0.478, 6.256, 21.857], [6.052, 4.507, 23.675], [6.931, 3.04, 17.834], [9.806, 6.254, 18.024], [4.615, 4.507, 22.146], [6.05, 1.006, 23.677], [3.197, 2.753, 21.664], [3.242, 1.009, 23.626], [4.377, 4.512, 20.008], [8.448, 2.761, 21.667], [1.914, 7.992, 19.504], [5.73, 9.758, 21.858], [4.047, 10.397, 12.629], [1.556, 2.476, 15.528], [8.529, 3.456, 16.116], [0.446, 4.391, 15.862], [5.508, 8.102, 16.326], [2.843, 5.982, 14.712], [4.193, 6.653, 16.073], [2.734, 7.992, 16.766], [1.886, 10.075, 17.842], [4.94, 0.785, 15.745], [4.394, 6.336, 18.13], [0.168, 9.822, 14.802], [6.84, 10.063, 15.99], [4.269, 3.017, 17.943], [3.449, 9.882, 16.282], [5.15, 8.047, 12.544], [0.954, 6.101, 14.84], [5.473, 1.375, 13.556]]}, "run_times": ["melt and quench of 2 cells with the learned potential PET-MAD, 64 runs (162 atoms): 2,088 to 6,656 s each on 4 vCPUs (AMD EPYC, Intel Xeon).", "r²SCAN relaxation, 127 runs (162 atoms): 109 to 982 s each on 16 vCPUs (AMD EPYC, Intel Xeon).", "HSE06 single point, 4 runs (162 atoms): 477 to 1,001 s each on 16 vCPUs (AMD EPYC, Intel Xeon)."]}